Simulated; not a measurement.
{"material": "amorphous Si₄₈C₃₈H₁₄ at 2.254 g/cm³", "family": "covalent amorphous films", "design": {"base": "Si", "second": "H", "second_percent": 14, "third": "C", "third_percent": 38, "fourth": null, "fourth_percent": 0, "packing": 92}, "nominal_atomic_percent": {"C": 38.0, "H": 14.0, "Si": 48.0}, "method": "One cell of this glass, which learned potentials quenched from the melt and DFT then relaxed. One cell's values scatter about the glass's. Springs hindered gas molecules from forming while it was hot, and where there is Si they also hinder any O from bonding to C or H. The density is an input. So fast a quench leaves far more dangling bonds than a real film has, and the composition may really crystallise or unmix. VASP then calculated the cells in r²SCAN+rVV10 at one k-point, without spin. A cell counts as relaxed if no force is over 0.15 eV/Å. A learned potential proposes how the ions follow a strain or a field, and directions in which it slides are pinned. That can leave one cell's modulus a fifth too high. The moduli are Voigt's averages, an upper bound. Neighbours are counted within 0.4 Å of the sum of their covalent radii but not across four-membered rings, and their means are over the atoms other than hydrogen. The mean bond length averages each kind of bond's median, and leaves out bonds to hydrogen. The formation energy is from the elements' crystals and molecules, whose runs had their own cutoff and k-meshes, with no correction. The electrons' responses are plain r²SCAN's. The spectrum is of independent electrons on a finer mesh, with the empty bands raised by HSE06's shift. The index is at 633 nm, from ε∞ in a finite field, with that spectrum's dispersion. A defect's absorption can pull a cell's index below √ε∞.", "check_against_measurements": {"summary": "Against measurements on deposited films, at their measured densities, this method's mean error, and its root-mean-square error in a change, were: Young's modulus 15% high and 31% (9 cases, and 4 with no value); index 31% high and 76% (10 cases, and 7 with no value); dielectric constant κ 4% low and 23% (13 cases, and 1 with no value). Over amorphous materials of all sorts, they were 1% high and 2% for 50 bond lengths, and 1% high and 13% for 53 coordination numbers. The index did no better than predicting no change. No formation energy or thermal conductivity was compared.", "properties": {"Young's modulus": {"bar": "missed, with an error in a change of 31%, against a bar of 22% and 143% for predicting no change", "least_change_taken_as_resolved": "37%"}, "dielectric constant κ": {"bar": "missed, with an error in a change of 23%, against a bar of 15% and 40% for predicting no change", "least_change_taken_as_resolved": "27%"}, "mean bond length": {"bar": "missed, with an error in a change of 2.7% among films, against a bar of 2% and 22% for predicting no change", "least_change_taken_as_resolved": "4%"}, "mean coordination number": {"bar": "missed, with an error in a change of 13% (15% among films), against a bar of 10% and 69% for predicting no change", "least_change_taken_as_resolved": "17%"}}, "failed": {"refractive index": "an error in a change of 76%, against a bar of 3.5% and 18% for predicting no change"}}, "atoms_in_the_cell": {"C": 43, "H": 16, "Si": 54}, "density_g_per_cm3": 2.254, "youngs_modulus_gpa": 155.154, "mean_coordination": 3.979, "mean_bond_length_angstrom": 1.966, "formation_energy_ev_per_atom": 0.193, "pressure_gpa": -6.034, "static_dielectric_constant": 9.624, "refractive_index": 2.871, "bulk_modulus_gpa": 76.241, "shear_modulus_gpa": 66.829, "electronic_dielectric_constant": 6.624, "hse06_gap_between_levels_at_gamma_ev": 1.327, "failures": [], "structure_from_the_learned_potential": {"cubic_cell_side_angstrom": 11.472, "positions_angstrom": {"C": [[2.626, 3.197, 4.125], [10.545, 8.136, 9.782], [10.834, 4.686, 2.022], [6.515, 7.874, 1.728], [0.182, 1.251, 3.985], [6.727, 2.636, 1.963], [2.042, 9.189, 10.178], [10.524, 1.355, 6.444], [5.656, 5.173, 0.539], [10.328, 6.888, 3.526], [0.283, 7.572, 0.785], [7.68, 8.159, 4.504], [0.057, 4.28, 5.225], [7.629, 5.288, 3.154], [8.833, 6.543, 0.572], [4.687, 4.754, 3.189], [8.641, 3.581, 11.351], [4.806, 6.329, 3.306], [6.279, 3.302, 9.022], [9.195, 4.303, 8.122], [7.612, 1.507, 7.433], [3.432, 7.515, 0.453], [9.061, 5.724, 5.79], [8.813, 2.643, 4.606], [10.798, 10.665, 11.178], [11.359, 2.253, 0.809], [10.168, 1.763, 9.506], [7.076, 0.88, 10.48], [6.888, 4.371, 6.393], [8.468, 0.671, 1.663], [1.149, 8.712, 7.358], [9.385, 9.307, 2.171], [7.98, 9.443, 10.94], [10.002, 8.394, 6.466], [4.043, 2.308, 10.937], [1.886, 6.056, 3.113], [11.251, 4.92, 10.49], [2.738, 5.973, 5.915], [9.373, 10.782, 8.431], [2.379, 4.633, 0.84], [0.1, 6.096, 7.651], [2.594, 6.208, 8.821], [8.963, 10.943, 5.138]], "H": [[1.257, 3.795, 8.592], [3.095, 8.294, 4.416], [2.143, 1.215, 5.894], [7.432, 5.645, 9.888], [2.827, 0.444, 3.757], [7.121, 8.418, 5.413], [5.641, 4.185, 9.063], [7.534, 6.838, 7.943], [2.428, 1.823, 8.734], [4.155, 1.739, 0.405], [1.512, 0.289, 1.821], [0.545, 9.069, 3.019], [2.187, 3.44, 6.784], [4.961, 6.668, 7.488], [4.407, 8.082, 9.436], [4.253, 1.296, 2.081]], "Si": [[10.857, 0.626, 8.122], [1.905, 4.236, 5.567], [8.005, 5.62, 7.271], [9.95, 10.953, 1.422], [11.402, 1.055, 10.797], [10.929, 8.256, 2.413], [5.644, 1.689, 7.616], [4.061, 4.112, 0.143], [9.854, 3.247, 1.396], [8.076, 8.292, 0.901], [9.523, 9.728, 10.014], [1.614, 10.126, 8.458], [9.307, 7.339, 5.033], [2.467, 1.276, 10.122], [3.121, 9.474, 0.459], [4.502, 3.269, 4.366], [9.288, 10.015, 6.752], [8.672, 1.243, 5.905], [8.424, 2.213, 2.802], [7.688, 1.987, 0.423], [7.579, 5.239, 11.294], [0.19, 0.907, 2.15], [10.466, 4.99, 6.702], [8.432, 0.854, 9.039], [0.365, 9.016, 10.972], [10.746, 2.584, 4.99], [6.901, 11.136, 2.289], [0.178, 9.261, 5.818], [3.515, 10.619, 9.753], [6.228, 4.383, 2.189], [0.555, 4.078, 0.593], [6.84, 10.701, 11.386], [2.846, 4.458, 2.726], [1.729, 6.917, 7.212], [6.649, 7.033, 3.335], [5.502, 1.539, 2.87], [0.09, 5.456, 3.583], [10.874, 11.448, 5.197], [3.891, 5.625, 7.417], [10.499, 6.663, 11.088], [5.15, 3.741, 6.536], [8.021, 4.442, 4.861], [7.635, 3.306, 7.774], [9.835, 3.664, 9.801], [1.941, 6.624, 1.259], [5.589, 1.87, 9.904], [3.143, 7.587, 10.018], [1.993, 1.466, 4.428], [5.046, 6.918, 1.325], [9.297, 5.843, 2.276], [0.971, 5.176, 9.038], [3.192, 6.819, 4.248], [8.244, 9.769, 3.666], [10.968, 7.808, 8.008]]}}, "structure_relaxed_by_dft": {"cubic_cell_side_angstrom": 11.472, "positions_angstrom": {"C": [[2.635, 3.19, 4.143], [10.539, 8.129, 9.787], [10.834, 4.682, 2.018], [6.495, 7.927, 1.746], [0.189, 1.247, 3.996], [6.729, 2.644, 1.952], [2.057, 9.156, 10.2], [10.501, 1.37, 6.441], [5.65, 5.189, 0.524], [10.334, 6.884, 3.531], [0.282, 7.545, 0.778], [7.683, 8.158, 4.5], [0.055, 4.278, 5.225], [7.631, 5.297, 3.141], [8.826, 6.55, 0.564], [4.692, 4.733, 3.181], [8.655, 3.586, 11.357], [4.804, 6.319, 3.298], [6.256, 3.317, 8.98], [9.202, 4.298, 8.104], [7.588, 1.492, 7.433], [3.428, 7.517, 0.475], [9.055, 5.717, 5.771], [8.799, 2.639, 4.603], [10.819, 10.664, 11.175], [11.373, 2.252, 0.818], [10.179, 1.771, 9.507], [7.076, 0.903, 10.484], [6.878, 4.376, 6.377], [8.467, 0.664, 1.668], [1.145, 8.704, 7.372], [9.399, 9.296, 2.174], [7.984, 9.453, 10.946], [9.992, 8.368, 6.453], [4.025, 2.346, 10.935], [1.881, 6.044, 3.122], [11.244, 4.924, 10.486], [2.737, 5.958, 5.915], [9.399, 10.8, 8.439], [2.375, 4.667, 0.822], [0.089, 6.087, 7.651], [2.606, 6.161, 8.819], [8.954, 10.944, 5.117]], "H": [[1.224, 3.76, 8.594], [3.092, 8.29, 4.418], [2.154, 1.214, 5.93], [7.427, 5.614, 9.867], [2.841, 0.44, 3.788], [7.137, 8.411, 5.423], [5.655, 4.231, 9.039], [7.524, 6.852, 7.958], [2.424, 1.872, 8.734], [4.149, 1.805, 0.426], [1.532, 0.323, 1.795], [0.595, 9.049, 2.971], [2.199, 3.428, 6.793], [4.95, 6.658, 7.502], [4.427, 8.051, 9.458], [4.232, 1.349, 2.102]], "Si": [[10.844, 0.632, 8.098], [1.901, 4.229, 5.576], [7.996, 5.637, 7.248], [9.955, 10.944, 1.418], [11.411, 1.06, 10.797], [10.947, 8.243, 2.411], [5.622, 1.663, 7.635], [4.057, 4.145, 0.13], [9.855, 3.237, 1.399], [8.076, 8.297, 0.916], [9.532, 9.746, 10.015], [1.66, 10.104, 8.48], [9.302, 7.337, 5.036], [2.44, 1.308, 10.12], [3.103, 9.475, 0.466], [4.516, 3.271, 4.388], [9.327, 10.019, 6.744], [8.66, 1.226, 5.9], [8.423, 2.196, 2.811], [7.706, 1.983, 0.438], [7.591, 5.244, 11.287], [0.201, 0.906, 2.155], [10.456, 4.989, 6.686], [8.437, 0.863, 9.039], [0.361, 9.0, 10.97], [10.74, 2.577, 5.002], [6.898, 11.111, 2.254], [0.159, 9.309, 5.859], [3.529, 10.663, 9.753], [6.228, 4.392, 2.178], [0.547, 4.084, 0.582], [6.831, 10.708, 11.361], [2.845, 4.453, 2.729], [1.719, 6.902, 7.212], [6.661, 7.04, 3.328], [5.512, 1.536, 2.865], [0.084, 5.443, 3.587], [10.867, 11.428, 5.208], [3.887, 5.609, 7.413], [10.491, 6.66, 11.083], [5.147, 3.726, 6.575], [8.018, 4.439, 4.852], [7.647, 3.307, 7.745], [9.848, 3.673, 9.798], [1.93, 6.616, 1.271], [5.59, 1.906, 9.926], [3.145, 7.543, 10.027], [1.996, 1.46, 4.46], [5.057, 6.923, 1.333], [9.305, 5.851, 2.267], [0.953, 5.155, 9.028], [3.19, 6.81, 4.253], [8.255, 9.77, 3.675], [10.954, 7.802, 8.006]]}}, "run_times": ["melt and quenches on learned NEPs in LAMMPS, and an anneal on PET-MAD-S 1.6, 6 runs (113 to 115 atoms): 5,309 to 5,546 s each on 4 vCPUs (AMD EPYC).", "r²SCAN+rVV10 relaxation in VASP, 5 runs (113 to 115 atoms): 316 to 912 s each on 16 vCPUs (AMD EPYC, Intel Xeon).", "r²SCAN response to a field in VASP, 3 runs (113 to 114 atoms): 1,258 to 2,552 s each on 16 vCPUs (AMD EPYC).", "r²SCAN+rVV10 force constants in VASP, 3 runs (113 to 114 atoms): 535 to 826 s each on 16 vCPUs (AMD EPYC).", "r²SCAN+rVV10 elastic constants in VASP, 5 runs (113 to 115 atoms): 1,210 to 2,016 s each on 16 vCPUs (AMD EPYC).", "HSE06 levels in VASP, 4 runs (113 to 114 atoms): 100 to 182 s each on 16 vCPUs (AMD EPYC, Intel Xeon).", "r²SCAN optical spectrum in VASP, 4 runs (113 to 114 atoms): 375 to 822 s each on 16 vCPUs (AMD EPYC).", "r²SCAN response to a field in VASP, with no result: 134 s on 16 vCPUs (AMD EPYC)."]}